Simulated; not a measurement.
{"formula": "GaAs", "space_group": "F-43m", "property": "the optical frequencies, with the atoms that move in each", "method": {"name": "lattice dynamics at Γ, starting from the crystal as relaxed in vdW-DF2", "program": "VASP 6.6.1", "run_in": "vdW-DF2", "as_run": ["VASP calculated the vibrations at Γ from displacements in vdW-DF2, for the relaxed crystal."], "in_general": "The harmonic frequencies at the zone centre of the primitive cell are calculated in the ground state's own method and magnetic order, for a metal or an insulator. They leave out the longitudinal shift, anharmonicity and the rest of the zone, so they can't show that a crystal is stable. Against 15 or more crystals' measurements, r²SCAN's and HSE06's highest frequency was typically 2 or 3% off, more if soft. Our DFT code gives the force constants, or VASP the forces on displaced atoms, from which our own scripts take them. The scripts impose the crystal's symmetry and the acoustic sum rule, and find the modes."}, "notes": ["VASP calculated the vibrations at Γ from displacements in vdW-DF2, for the relaxed crystal."], "structure": {"cell": {"a": 5.928}, "sites": [["Ga", "4a", 0, 0, 0], ["As", "4c", 0.25, 0.25, 0.25]], "relaxed_in": "vdW-DF2", "starting_structure": "a measured one from the Crystallography Open Database"}, "values": {"lowest_optical_vibration_at_Γ_in_cm⁻¹": 226, "highest_vibration_at_Γ_without_the_longitudinal_shift_in_cm⁻¹": 226}, "notes_on_the_results": {"notes": ["Optical vibrations at Γ in cm⁻¹: 226 (×3). Its kinetic energy is 52% Ga and 48% As.", "Each element's frequency in cm⁻¹, if one of its atoms moved in every primitive cell, all in step, with the other atoms held, as a root mean square over sites and directions: Ga 163 and As 157. The root mean square of all the frequencies at Γ, with the three acoustic ones as zero, is 160 cm⁻¹."]}, "run_times": {"this_calculation": ["VASP, vdW-DF2 forces in one displaced cell for Γ phonons, 2 runs (2 atoms, 16×16×16 k-mesh): 2.5 min each on 16 vCPUs (Intel Xeon)."]}}